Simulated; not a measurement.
{"formula": "FeCu2", "space_group": "I4/mmm", "property": "magnetocrystalline anisotropy and orbital moments", "method": {"name": "r²SCAN with spin–orbit coupling, in the projected form, by second variation, summed by tetrahedra", "program": "dft", "known_error": "On 20 ferromagnetic metals in our tests, given their measured structures and orders, it had the measured easy direction for 16 and the anisotropy constant within a factor of two for 10, but another order can reverse its sign. r²SCAN has no unique form for spins that can tilt. On 60 random magnets with small cells, in the DFT code but with smearing, older PAW data and coarser k-meshes, the spin–orbit part in its multicollinear form, which we trust less, differed from the projected form's by a median of 21%, and had the other sign for 6. In the projected form, second variation came within 10% of self-consistent runs for 56 of the 58 of those that had both."}, "notes": ["The anisotropy field is 2K/M, the magnetic hardness is √(K/μ₀M²), and the bound on the energy product is for a coercivity as large as that field.", "The anisotropy is for 0 K, and includes the dipolar energy. We haven't tested the orbital moments against measurements.", "The remaining notes are on the crystal's structure and ground state.", "r²SCAN puts the magnetic metals Cr, Fe and Co too low in energy beside many of their compounds, so one that has been made can seem unstable, most of all where that element is among its competing phases.", "r²SCAN can give a metal moments that are too large, or that the real one lacks, and can choose the wrong order."], "values": {"anisotropy_constant_MJ_per_m3": 1.02, "anisotropy_energy_meV_per_magnetic_atom": 0.22, "easy_axis": "c", "direction_is_clear_of_the_k_point_error": true, "anisotropy_field_T": 2.7, "magnetic_hardness_parameter": 1.2, "bound_on_the_energy_product_kJ_per_m3": 177, "spin_magnetisation_T": 0.94, "orbital_moments_μB": {"spins along c": {"Fe": 0.06, "Cu": 0.005}, "spins along a": {"Fe": 0.051, "Cu": 0.005}}}, "structure": {"cell": {"a": 2.517, "c": 11.052}, "sites": [["Fe", "2a", 0, 0, 0], ["Cu", "4e", 0, 0, 0.3317]], "relaxed_in": "r²SCAN", "starting_structure": "a calculated one from the Alexandria database"}, "ground_state": {"method": "r²SCAN", "program": "dft", "energy_above_hull_meV_per_atom": 100, "magnetic_order": "ferromagnetic"}, "notes_on_the_results": {"notes": ["Spin–orbit coupling is added to the collinear state by second variation. In r²SCAN the spin moments within atomic spheres are Fe 2.93 μB.", "The easy axis is c. Spins at right angles to it, along a, cost 0.223 meV per magnetic atom more, so K = 1.02 MJ/m³, to within about 0.04 from the k-points and how they are summed.", "In meV per magnetic atom, the energy along a less that along c is made of +0.326 from spin–orbit coupling in second variation with smearing, −0.001 from removing the smearing and −0.103 from the dipolar fields between the atoms (without a sample's shape). Half the change in each element's spin–orbit energy is Fe +0.300, Cu +0.025. That splits what two elements cause together equally between them, and would add up to the first part if second order were exact.", "Orbital moments are means over a site's atoms, projected on orthogonalised (Löwdin) atomic orbitals, in second variation, and positive where parallel to the atom's spin.", "The dipolar part is summed over the spin density of the run without spin–orbit coupling. It leaves out each atom's field on itself, taking an atom to be all the points that lie nearest to it. With touching spheres as the atoms, it would be −0.100 meV per magnetic atom, in place of −0.103.", "In its projected form, r²SCAN sees the spin density only along the direction that is being tested, so a tilt of the spins away from that direction has no exchange field.", "The finest k-mesh has 9,000 points. The directions' energies are summed on it by tetrahedra, which have no smearing but converge more slowly with the k-mesh. The density, the spin and orbital moments and the elements' shares have a Gaussian smearing of 0.1 eV. The PAW data and the cutoff, of 561 eV, are the defaults of the DFT code."]}, "run_times": {"this_property": ["r²SCAN single point (3 atoms, 1,125 k-points, spin-polarised): 15 s on 4 vCPUs (Intel Xeon).", "NumPy and SciPy, dipolar sum over the spin density: 2 s on 4 vCPUs (Intel Xeon).", "r²SCAN single point with force-theorem magnetic anisotropy, continued from the converged state (3 atoms, 1,125 k-points, 9,000-point k-mesh for the non-self-consistent bands, spin-polarised): 1.8 min on 4 vCPUs (Intel Xeon).", "Together these used 8.3 vCPU-minutes."]}}